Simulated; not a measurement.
{"formula": "SrMnAl3", "space_group": "Pm-3m", "property": "Bader charges", "method": {"name": "r²SCAN, with Bader's analysis of the density", "program": "our DFT code", "known_error": "In our tests on over 100 crystals, our DFT code's and VASP's mean charges of an element differed by 0.01 e in the median, and by about 0.3 e at most, in perchlorates, where our DFT code's match a calculation with all the electrons."}, "notes": ["A Bader charge is not an oxidation state: in a salt it's usually smaller, and in an alloy it also counts how the atoms share the space.", "Our own script averages the atoms' charges, and gives any maximum of the density on a bond between two like atoms of a non-metal or metalloid to those atoms.", "Electrons between the atoms, as in an electride, count as an atom's unless the density has a maximum there.", "The remaining notes are on the crystal's structure and ground state.", "r²SCAN can give a metal moments that are too large, or that the real one lacks, and can choose the wrong order."], "structure": {"cell": {"a": 4.726}, "sites": [["Sr", "1a", 0, 0, 0], ["Mn", "1b", 0.5, 0.5, 0.5], ["Al", "3c", 0, 0.5, 0.5]], "relaxed_in": "r²SCAN", "starting_structure": "a calculated one from the Alexandria database"}, "values": {"mean_charges_e": {"Sr": 1.3, "Mn": -3.53, "Al": 0.74}, "mean_basin_volumes_Å3": {"Sr": 19.5, "Mn": 33.9, "Al": 17.4}}, "ground_state": {"method": "r²SCAN", "program": "our DFT code", "energy_above_hull_meV_per_atom": 139, "magnetic_order": "antiferromagnetic"}, "run_times": {"this_property": ["Our DFT code, r²SCAN single point with Bader charges (10 atoms, 432 k-points, spin-polarised): 20 s on 4 vCPUs (AMD EPYC)."]}}